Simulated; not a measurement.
{"formula": "CuSbS2", "space_group": "Pnma", "property": "point defect", "of": {"defect": "Co on Cu's site"}, "method": {"name": "HSE06 supercell at one k-point, with the atoms held where r²SCAN+rVV10 left them after a search in PBEsol, and corrected for its size", "program": "VASP 6.6.1, with our DFT code for the band gap and the permittivities, and pydefect 0.10.1 for the correction", "known_error": "Twelve levels of V to Ni in five semiconductors, none an oxide or halide, lay 0.2 eV too near the valence band on average and up to 0.75."}, "notes": ["Charges from +4 to −2 were calculated, in a supercell of 64 atoms whose images lie 9.7 Å apart. There, at one mean-value k-point, away from Γ, VASP relaxed 35 defect structures with PBEsol, and then, with r²SCAN+rVV10, the best at each charge that the defect held. A relaxation stops, often at its first step in the second functional, once it is predicted to gain under 4 meV more in the first or 8 meV in the second, and that gain is counted. One that runs out of steps may have up to 50 meV left. The size correction (after Kumagai and Oba) uses a static permittivity of 15 to 38 by axis.", "Where Co has a partly filled d or f shell, its levels are less sure, since its structures and spins are r²SCAN's, and a hybrid too can misplace such a shell.", "Only the nearest neighbours are listed, so longer bonds may be left out.", "The remaining notes are on the crystal's structure and ground state.", "r²SCAN+rVV10 puts Cu's and Ag's filled d levels too high, so such a compound's gap is typically 0.6 to 1.1 eV too narrow, and can close."], "caution": "The crystal's structure or ground state is in some doubt; see the notes after the results.", "values": {"host_band_gap_eV": 1.62, "stable_charges": [1, 0], "transition_levels": [{"charges": "+1/0", "above_valence_band_eV": 1.06, "below_conduction_band_eV": 0.56}]}, "structure": {"cell": {"a": 6.045, "b": 3.772, "c": 14.41}, "sites": [["Cu", "4c", 0.2458, 0.25, 0.1736], ["Sb", "4c", 0.2738, 0.25, 0.9364], ["S", "4c", 0.1216, 0.25, 0.3224], ["S", "4c", 0.378, 0.25, 0.5986]], "relaxed_in": "r²SCAN+rVV10", "starting_structure": "a measured one from the Crystallography Open Database"}, "ground_state": {"method": "r²SCAN+rVV10", "program": "our DFT code", "energy_above_hull_meV_per_atom": 2, "magnetic_order": "none"}, "notes_on_the_results": {"notes": ["VASP then ran HSE06 on five of the defect's structures and on the perfect cell, with the atoms held. Those are the states that were stable in r²SCAN or might become so, and the hybrid hasn't tested any other charge. The valence-band top is the perfect cell's highest level, moved by r²SCAN's step from its k-point to the true top, and the gap of 1.6 eV is HSE06's by our DFT code. These values leave out spin–orbit coupling, which hardly changes the ground state's gap.", "As the Fermi level rises through the gap, the defect's charge goes from +1 to 0. (+1/0) lies 1.06 eV above the valence-band top and 0.56 eV below the conduction-band bottom. No negative state was found to be stable in the gap (though the crossing (0/−1) lies only 0.12 eV inside the conduction band).", "Counting from the valence-band top, the study from r²SCAN+rVV10's energies, in the same gap, has (+1/0) at 1.00 eV; (0/−1) at 1.55 eV; (−1/−2) at 1.58 eV.", "At a charge of +1, with three unpaired electrons and 90% of the atoms' spin on one Co, it has 4 S at 2.24 to 2.29 Å, where Cu had 4 S at 2.27 to 2.30 Å. At a charge of 0, with two unpaired electrons and 94% of the atoms' spin on one Co, it has 4 S at 2.25 to 2.28 Å, where Cu had 4 S at 2.27 to 2.30 Å.", "The remaining notes are on the crystal's structure and ground state.", "Learned potentials relaxed some other structures of this formula and put them higher, and DFT didn't calculate them, so one may still be lower."]}, "run_times": {"this_property": ["Our DFT code, r²SCAN single point, 2 runs (16 atoms): 13 s (30 k-points) and 25 s (120 k-points) on 4 vCPUs (Intel Xeon).", "Our DFT code, r²SCAN single point with band energies (16 atoms, 30 k-points, bands at 56 k-points): 8 s on 16 vCPUs (AMD EPYC).", "Our DFT code, r²SCAN single point with band energies, 5 runs (16 atoms): from 12 s (30 k-points, bands at 15 k-points) to 23 s (30 k-points, bands at 29 k-points) on 4 vCPUs, summing to 89 s.", "Our DFT code, HSE06 single point with band energies (16 atoms, 64 k-points, bands at 4 k-points): 4.4 min on 16 vCPUs (AMD EPYC).", "Our DFT code, r²SCAN DFPT Γ-point phonons, permittivity and Born charges with their ground state (16 atoms, 80 k-points, further k-points of its own for the field's response): 1.9 min on 16 vCPUs (AMD EPYC).", "pydefect, finite-size charge corrections, 38 runs: 2 to 4 s each on 4 vCPUs, summing to 1.8 min.", "Its runs, timed or not, include those on the perfect crystal, and the semilocal search for the defect's structures."]}}